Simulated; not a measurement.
{"formula": "LaCo2Ga9", "space_group": "P6/mmm", "property": "optical response and colour of a metal", "method": {"name": "r²SCAN", "program": "dft", "known_error": "In our tests on 21 metals, its reflectance near 633 nm missed the measured one by 4 percentage points in the median, but by 19 to 28 in copper, TiN and AuAl₂, and in an earlier test by 38 in VN."}, "notes": ["The spectrum is that of independent particles, without local fields or spin–orbit coupling. The free electrons' damping isn't calculated, but taken as 0.1 eV. The transitions between bands are smeared by 0.1 eV, and their lifetimes, which would smooth peaks and dips, are left out.", "A reflectance is a flat surface's at normal incidence, and the colour is that of its mirror reflection in daylight. They and ε are means over polarisations. The film is free-standing and has that mean ε, and the sunlight is AM1.5G. The sphere is far smaller than the wavelength, and a value for a range is a mean over photon energy. The dip is the lowest clear local minimum from 390 to 750 nm, and its place is only rough.", "r²SCAN misplaces the f levels of La, so the transitions from or to them are unreliable.", "The lowest plasmon is taken as the first energy at which ε₁ rises through zero with an ε₂ under 2, or under 5 if that zero is sharp. The strongest peak of energy loss can lie far higher. Over 8 eV ε₁ often grazes zero, so the plasmon can be many eV wide, and another zero could have counted. Its energy hasn't been tested against measurement.", "The remaining notes are on the crystal's structure and ground state.", "r²SCAN puts the magnetic metals Cr, Fe and Co too low in energy beside many of their compounds, so one that has been made can seem unstable, most of all where that element is among its competing phases."], "values": {"unscreened_plasma_energy_of_free_electrons_eV": 2.22, "least_unscreened_plasma_energy_over_polarisations_eV": 2.1, "polarisation_of_plasmon_and_onset": "none, as they are those of the mean ε", "lowest_plasmon_eV": 14.32, "interband_onset_eV": null, "reflectance_percent": {"450 nm": 54, "550 nm": 62, "633 nm": 62, "650 nm": 62}, "permittivity_at_633_nm": {"ε1": 2.1, "ε2": 36}, "dip_in_reflectance": {"wavelength_nm": 440, "reflectance_percent": 54}, "interband_ε2": {"0.5 eV": 50, "0.75 eV": 26, "1 eV": 34, "1.25 eV": 44, "1.5 eV": 50, "2 eV": 35, "3 eV": 24, "5 eV": 12}, "colour_CIELAB": {"L*": 83, "a*": -2, "b*": 5, "C*": 5}, "sunlight_absorbed_by_an_opaque_piece_percent": 39, "daylight_through_a_10_nm_film_percent": 14, "width_of_hyperbolic_range_eV": 0.0, "absorption_of_a_small_sphere_in_water_um2_per_um3": {"400 to 700 nm": 9.8, "700 to 1350 nm": 2.5}, "mean_interband_ε2_from_800_to_2500_nm": 39}, "structure": {"cell": {"a": 7.781, "c": 3.858}, "sites": [["La", "1a", 0, 0, 0], ["Co", "2c", "1/3", "2/3", 0], ["Ga", "3f", 0.5, 0, 0], ["Ga", "6m", 0.2083, 0.4166, 0.5]], "relaxed_in": "r²SCAN", "starting_structure": "a calculated one from the Alexandria database"}, "ground_state": {"method": "r²SCAN", "program": "dft", "energy_above_hull_meV_per_atom": 41, "magnetic_order": "none"}, "notes_on_the_results": {"notes": ["The free electrons' plasma energy is 2.22 eV (2.3 across c and 2.1 along c). The mean ε₁ first rises through zero at 0.26 eV, but with an ε₂ of 80 that is too damped to count as a plasmon. The lowest zero that is sharp, or has little loss, is the plasmon at 14.32 eV.", "Up to 8 eV, the mean ε₂ of the transitions between bands has a local peak of 50 at 1.4 eV. It is already over 1 at 0.3 eV, the lowest energy that is looked at, so no onset is given. A clear window, in which it stays under 1 just above the plasmon, is looked for only where the plasmon lies under 5 eV.", "At 633 nm, by axis, ε is −0.88 + 39i across c and 7.9 + 30i along c. Depending on the polarisation, it reflects 64% across c and 57% along c, a contrast of 7 points.", "The absorption of a small sphere of it in water has no strong, clear peak between 0.5 and 5 eV, but rises to 39 μm² per μm³ by 5 eV. The sphere's plasmon needs ε₁ near −3.5 and a small ε₂.", "From 1.74 eV to 2.77 eV, ε₁ is negative for one polarisation and positive for another, and that is the widest of several such stretches. But to count as hyperbolic it has to be larger in size than ε₂ in both, and no such range is 0.05 eV wide. Within that stretch it comes nearest at 2.29 eV, where ε is −7.5 + 29i across c and 7.6 + 29i along c."]}, "run_times": {"this_property": ["r²SCAN single point with independent-particle optics (12 atoms, 396 k-points, 165 bands, k·p interpolation between the k-points): 2.3 min on 4 vCPUs (AMD EPYC)."]}}